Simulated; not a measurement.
{"formula": "DyScSb", "space_group": "P4/nmm", "property": "surface energy and work function", "of": {"face": "(0 0 1)", "termination": "Dy, with Sb at 0.68 Å beneath it as cut"}, "method": {"name": "r²SCAN+rVV10 on a slab", "program": "our DFT code", "known_error": "In our r²SCAN tests on four faces of Fe and Ni, work functions were 0.25 to 1.0 eV too low, and Fe's mean surface energy matched measurement; other magnets' are untested."}, "notes": ["The slab was started in the crystal's magnetic order, and no other was tried at the face.", "The surface stress is rough: in our test on one face of a metal, it went from 0.8 to 1.9 N/m with the mesh and the thickness.", "The cut breaks 21.5 Dy–Dy (3.91 Å) and 10.8 Dy–Sb (3.13 Å) bonds per nm², for the two new faces together.", "The slab is bare and stoichiometric. A learned potential (PET-OMat) chose its cut and starting positions, from which r²SCAN+rVV10 relaxed it. A reconstruction may have been missed, and no other thickness was tried.", "The values leave out spin–orbit coupling.", "The remaining notes are on the crystal's structure and ground state.", "Dy is calculated as trivalent, with its 4f electrons held in the core, so their moment and levels are left out. Its PAW file is pslibrary's, regenerated with an added f projector that was set by agreement with VASP.", "The ground state's values with spin–orbit coupling are our DFT code's without it, plus the changes that VASP finds in r²SCAN, since our DFT code can't add it with our PAW files that hold 4f electrons in the core."], "caution": "The crystal's structure or ground state is in some doubt; see the notes after the results.", "values": {"surface_energy_J_per_m2": 1.02, "work_function_eV": 2.79, "tensile_surface_stress_averaged_over_directions_N_per_m": 0.3, "outer_atoms_move_out_from_slab_middle_A": {"Dy": -0.14}}, "structure": {"origin_choice": 2, "cell": {"a": 4.31, "c": 8.141}, "sites": [["Dy", "2c", 0.25, 0.25, 0.3498], ["Sc", "2a", 0.75, 0.25, 0], ["Sb", "2c", 0.25, 0.25, 0.7342]], "relaxed_in": "r²SCAN+rVV10", "starting_structure": "a calculated one from the Materials Project", "slab": {"atoms": 12, "thickness_A": 16.3, "surface_cell": {"a": 4.31, "b": 4.31, "gamma": 90.0}}}, "ground_state": {"method": "r²SCAN+rVV10", "program": "our DFT code", "energy_above_hull_meV_per_atom": 0, "magnetic_order_without_4f_moments": "ferromagnetic", "kind_of_order_is_decided_in_this_method": false}, "notes_on_the_results": {"notes": ["The remaining notes are on the crystal's structure and ground state.", "Learned potentials relaxed some other structures of this formula and put them higher, and DFT didn't calculate them, so one may still be lower.", "The magnetic order is undecided, since the lowest states are too close to rank with confidence. DFT often gives a metal weak moments, outside its 4f shells, that the real one lacks, so this one's may not be real. In the real crystal, ordered 4f spins can induce such weak moments, and set their order."]}, "run_times": {"this_property": ["The learned potential PET-OMat, first guess at the structure, which DFT may not use (6 atoms): 11 s on 4 vCPUs (Intel Xeon).", "The learned potential PET-OMat, screening and relaxations of candidate slabs, 3 runs (at most 96 atoms): from 23 s (1 face) to 75 s (12 faces) on 16 vCPUs, summing to 2.1 min.", "Our DFT code, r²SCAN+rVV10 relaxation in a fixed cell (12 atoms, 81 k-points, spin-polarised, cell with vacuum, 4 steps): 59 s on 4 vCPUs (Intel Xeon 6975P-C).", "Our DFT code, r²SCAN+rVV10 relaxation in a fixed cell, 3 runs (18 atoms, spin-polarised, cell with vacuum): from 90 s (45 k-points, 5 steps) to 3.8 min (36 k-points, 7 steps) on 16 vCPUs (AMD EPYC), summing to 6.9 min.", "Our DFT code, r²SCAN+rVV10 single point, 4 runs (spin-polarised): from 55 s (6 atoms, 1,352 k-points) to 2.3 min (12 atoms, 169 k-points, cell with vacuum) on 4 vCPUs (Intel Xeon), summing to 7.4 min.", "Our DFT code, r²SCAN+rVV10 single point, 3 runs (18 atoms, spin-polarised, cell with vacuum): from 2.0 min (91 k-points) to 7.0 min (78 k-points) on 16 vCPUs (AMD EPYC), summing to 11 min.", "Together these used 6.0 vCPU-hours.", "These runs were for 4 cuts of its faces together."]}}